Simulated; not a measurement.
{"formula": "Mg3Ag4Ga", "space_group": "R-3m", "property": "optical response and colour of a metal", "method": {"name": "r²SCAN", "program": "dft", "known_error": "In our tests on 21 metals, its reflectance near 633 nm missed the measured one by 4 percentage points in the median, but by 19 to 28 in copper, TiN and AuAl₂, and in an earlier test by 38 in VN."}, "notes": ["The spectrum is that of independent particles, without local fields or spin–orbit coupling. The free electrons' damping isn't calculated, but taken as 0.1 eV. The transitions between bands are smeared by 0.1 eV, and their lifetimes, which would smooth peaks and dips, are left out.", "A reflectance is a flat surface's at normal incidence, and the colour is that of its mirror reflection in daylight. They and ε are means over polarisations. The film is free-standing and has that mean ε, and the sunlight is AM1.5G. The sphere is far smaller than the wavelength, and a value for a range is a mean over photon energy. The dip is the lowest clear local minimum from 390 to 750 nm, and its place is only rough.", "r²SCAN puts the filled d bands of Ag too high, so any transitions from them begin too low, in a true metal by some tenths of an eV.", "The lowest plasmon is taken as the first energy at which ε₁ rises through zero with an ε₂ under 2, or under 5 if that zero is sharp. The strongest peak of energy loss can lie far higher. Over 8 eV ε₁ often grazes zero, so the plasmon can be many eV wide, and another zero could have counted. Its energy hasn't been tested against measurement."], "structure": {"cell": {"a": 4.618, "c": 22.724}, "sites": [["Mg", "3a", 0, 0, 0], ["Mg", "6c", 0, 0, 0.2498], ["Ag", "6c", 0, 0, 0.1259], ["Ag", "6c", 0, 0, 0.3769], ["Ga", "3b", 0, 0, 0.5]], "relaxed_in": "r²SCAN", "starting_structure": "a calculated one, made by putting other elements into a structure from the Materials Project or the Crystallography Open Database and relaxing it with the learned potential PET-OMat"}, "values": {"unscreened_plasma_energy_of_free_electrons_eV": 7.6, "least_unscreened_plasma_energy_over_polarisations_eV": 7.26, "polarisation_of_plasmon_and_onset": "none, as they are those of the mean ε", "lowest_plasmon_eV": 8.99, "interband_onset_eV": null, "reflectance_percent": {"450 nm": 75, "550 nm": 63, "633 nm": 62, "650 nm": 61}, "permittivity_at_633_nm": {"ε1": -7.4, "ε2": 22}, "dip_in_reflectance": {"wavelength_nm": 690, "reflectance_percent": 59}, "interband_ε2": {"0.5 eV": 52, "0.75 eV": 25, "1 eV": 16, "1.25 eV": 9.7, "1.5 eV": 12, "2 eV": 21, "3 eV": 9.0, "5 eV": 2.0}, "plasmonic_quality_−ε1/ε2_at_633_nm": 0.34, "colour_CIELAB": {"L*": 84, "a*": 1, "b*": -8, "C*": 8}, "sunlight_absorbed_by_an_opaque_piece_percent": 25, "daylight_through_a_10_nm_film_percent": 18, "width_of_hyperbolic_range_eV": 0.0, "absorption_of_a_small_sphere_in_water_um2_per_um3": {"400 to 700 nm": 11, "700 to 1350 nm": 4.7}, "mean_interband_ε2_from_800_to_2500_nm": 20}, "ground_state": {"method": "r²SCAN", "program": "dft", "energy_above_hull_meV_per_atom": 8, "magnetic_order": "none"}, "notes_on_the_results": {"notes": ["The free electrons' plasma energy is 7.60 eV (7.8 across c and 7.3 along c). With the transitions between bands, the lowest plasmon lies at 8.99 eV, where the mean ε₁ rises through zero and ε₂, with the free electrons' part, is 1.4.", "Up to 8 eV, the mean ε₂ of the transitions between bands has a local peak of 24 at 2.3 eV. It is already over 1 at 0.3 eV, the lowest energy that is looked at, so no onset is given. A clear window, in which it stays under 1 just above the plasmon, is looked for only where the plasmon lies under 5 eV.", "At 633 nm, depending on the polarisation, it reflects 60% across c and 66% along c, a contrast of 7 points by the unrounded values.", "Between 0.5 and 5 eV, a small sphere of it in water absorbs with its most prominent peak at 4.87 eV, where its cross-section for each volume is 242 μm² per μm³ and ε is −3.1 + 2.1i. The sphere's plasmon needs ε₁ near −3.5 and a small ε₂."]}, "run_times": {"this_property": ["r²SCAN single point with independent-particle optics (8 atoms, 500 k-points, 42 empty bands, k·p interpolation between the k-points): 21 min on 4 vCPUs (AMD EPYC)."]}}